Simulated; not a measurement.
{"formula": "Pd5Pt6Zn", "space_group": "Immm", "property": "Bader charges", "method": {"name": "r²SCAN, with Bader's analysis of the density", "program": "our DFT code", "known_error": "In our tests on over 100 crystals, our DFT code's and VASP's mean charges of an element differed by 0.01 e in the median, and by about 0.3 e at most, in perchlorates, where our DFT code's match a calculation with all the electrons."}, "notes": ["Sites are numbered by element in the order of the structure's list, and are given only where an element's atoms differ by 0.05 e or more.", "A Bader charge is not an oxidation state: in a salt it's usually smaller, and in an alloy it also counts how the atoms share the space.", "Our own script averages the atoms' charges, and gives any maximum of the density on a bond between two like atoms of a non-metal or metalloid to those atoms.", "Electrons between the atoms, as in an electride, count as an atom's unless the density has a maximum there.", "The values leave out spin–orbit coupling."], "values": {"mean_charges_e": {"Pd": 0.1, "Pt": -0.21, "Zn": 0.75}, "charges_of_unlike_sites_e": {"Pd1": 0.13, "Pd2": 0.06, "Pd3": 0.12}, "mean_basin_volumes_Å3": {"Pd": 14.0, "Pt": 16.5, "Zn": 10.0}}, "structure": {"cell": {"a": 3.879, "b": 7.895, "c": 11.704}, "sites": [["Pd", "2a", 0, 0, 0], ["Pd", "4i", 0, 0, 0.3384], ["Pd", "4j", 0.5, 0, 0.1665], ["Pt", "4h", 0, 0.2478, 0.5], ["Pt", "8l", 0, 0.2514, 0.1659], ["Zn", "2d", 0.5, 0, 0.5]], "relaxed_in": "r²SCAN", "starting_structure": "a calculated one from the Alexandria database"}, "ground_state": {"method": "r²SCAN", "program": "our DFT code", "energy_above_hull_meV_per_atom": 7, "magnetic_order": "none"}, "run_times": {"this_property": ["Our DFT code, r²SCAN single point with Bader charges (12 atoms, 540 k-points): 18 s on 16 vCPUs (AMD EPYC)."]}}